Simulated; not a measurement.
{"formula": "BaCrSn2F8", "space_group": "P-1", "property": "Mössbauer parameters", "of": {"nucleus": "119Sn"}, "method": {"name": "r²SCAN+rVV10", "program": "dft", "known_error": "In our tests its isomer shifts missed 27 measured ones by 0.12 mm/s on average, and its splittings were typically a quarter off, and too large for tin(II)."}, "notes": ["The parameters are for atoms at rest. Velocities are for the γ ray of 23.87 keV. They are calculated without the U, on the structure and in the magnetic order that r²SCAN+U+rVV10 gave. The splitting has the sign of eQVzz, for the excited level's tabulated quadrupole moment Q of −132 mb (Stone, IAEA, INDC(NDS)-0833, 2021).", "The hyperfine field rests on the calculated magnetic order, leaves out its orbital and dipolar parts, and isn't given as a value. At Sb in Pd₂MnSb it was 15% too large (Phys. Rev. C 13, OSTI 7362589).", "The isomer shift is against CaSnO₃ or SnO₂, from the density at the nucleus by a straight line that is fitted to the measured shifts of 27 sites. How well it ranks similar crystals hasn't been tested.", "Spin–orbit coupling is left out, which can move the gradients at and beside Sn. In our tests it moved some heavy elements' by next to nothing, and Bi's in Bi₂Se₃ by over half.", "The gradients are those of the magnetic state, whose order, uneven filling of the orbitals or slight distortion can give a site a gradient or an asymmetry that the structure's symmetry forbids.", "The remaining notes are on the crystal's structure and ground state.", "In our tests on five chlorides and bromides, the gap in r²SCAN with a U was up to 1.5 eV too narrow. We have tested no fluoride, whose gap may be several eV too narrow.", "r²SCAN+U+rVV10 can choose the wrong magnetic order, or give one to a crystal that really has none."], "caution": "The crystal's structure or ground state is in some doubt; see the notes after the results.", "structure": {"cell": {"a": 4.199, "b": 6.333, "c": 7.556, "alpha": 79.88, "beta": 68.04, "gamma": 87.25}, "sites": [["Ba", "1a", 0, 0, 0], ["Cr", "1b", 0, 0, 0.5], ["Sn", "2i", 0.3545, 0.4952, 0.2651], ["F", "2i", 0.2227, 0.8522, 0.6679], ["F", "2i", 0.1153, 0.404, 0.8117], ["F", "2i", 0.2984, 0.8655, 0.2792], ["F", "2i", 0.5243, 0.7009, -0.0297]], "relaxed_in": "r²SCAN+U+rVV10 (U = 1 eV on Cr)", "starting_structure": "a calculated one from the Alexandria database"}, "values": {"sites": {"Sn": {"isomer_shift_mm_per_s": 3.53, "quadrupole_splitting_mm_per_s": 1.2, "Vzz_1e21_V_per_m2": -14.1, "asymmetry": 0.39, "Vzz_axis": "at 60° to its shortest bond (to F)", "contact_hyperfine_field_T": null}}}, "ground_state": {"method": "r²SCAN+U+rVV10", "program": "dft", "energy_above_hull_meV_per_atom": 72, "magnetic_order": "antiferromagnetic"}, "notes_on_the_results": {"notes": ["At Sn the calculation gives a contact hyperfine field of size 32.3 T.", "By Löwdin's projections, Sn's valence shell holds 1.71 s and 1.17 p electrons, of which the p orbital along the axis of Vzz holds 0.52 electrons, and the two across it 0.33 each on average. These counts move charge from anions to cations, so they compare only between sites with like neighbours, and to about 0.03 electron. In our tests an imbalance of under 0.2 electron followed the gradient poorly. In a few test crystals an s electron was worth about +3.6 mm/s of shift, and a p electron −0.4.", "The remaining notes are on the crystal's structure and ground state.", "The crystal's relaxation moved far from the starting structure.", "The crystal's strongest bonds, judged by their lengths, formed layers before its relaxation, and now form a three-dimensional network.", "The electrons with a U may settle in several states, and this is the lowest that a search found in this cell."]}, "run_times": {"this_property": ["r²SCAN+rVV10 single point, 3 runs (24 atoms, spin-polarised): from 32 s (36 k-points) to 85 s (120 k-points) on 16 vCPUs (AMD EPYC), summing to 3.1 min.", "r²SCAN+rVV10 single point with electric field gradients (24 atoms, 120 k-points, spin-polarised): 61 s on 16 vCPUs (AMD EPYC).", "Together these used 65 vCPU-minutes."]}}